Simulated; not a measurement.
{"formula": "CaCO3", "space_group": "Pnma", "property": "point defect", "of": {"defect": "interstitial O"}, "method": {"name": "HSE06 supercell at one k-point, with the atoms held where r²SCAN left them after a search in PBEsol, and corrected for its size", "program": "VASP 6.6.1, with our DFT code for the band gap and the permittivities, and pydefect 0.10.1 for the correction"}, "notes": ["Charges from +2 to −2 were calculated, in a supercell of 80 atoms whose images lie 9.9 Å apart. There, at one mean-value k-point, away from Γ, VASP relaxed 15 defect structures with PBEsol, and then, with r²SCAN, the best at each charge that the defect held. A relaxation stops, often at its first step in the second functional, once it is predicted to gain under 4 meV more in the first or 8 meV in the second, and that gain is counted. One that runs out of steps may have up to 50 meV left. The size correction (after Kumagai and Oba) uses a static permittivity of 6.9 to 12.1 by axis.", "Each charge's spin was chosen at a k-point that splits degenerate levels, and in PBEsol unless another came close there, so a higher one may be the true one. Only its likeliest places were calculated, so a lower one may have been missed. Only the nearest neighbours are listed, so longer bonds may be left out.", "The remaining notes are on the crystal's structure and ground state.", "The gap in r²SCAN is typically 20 to 30% too narrow, by our tests."], "caution": "Some of these results are doubtful; see the notes after them.", "values": {"host_band_gap_eV": 6.22, "stable_charges": [1, 0, -2], "transition_levels": [{"charges": "+1/0", "above_valence_band_eV": 0.63, "below_conduction_band_eV": 5.58}, {"charges": "0/-2", "above_valence_band_eV": 3.22, "below_conduction_band_eV": 3.0}]}, "structure": {"cell": {"a": 5.694, "b": 4.956, "c": 7.945}, "sites": [["Ca", "4c", 0.2404, 0.25, 0.0848], ["C", "4c", 0.0866, 0.25, 0.7377], ["O", "4c", 0.0972, 0.25, 0.5769], ["O", "8d", 0.0884, 0.0258, 0.8195]], "relaxed_in": "r²SCAN", "starting_structure": "a measured one from the Crystallography Open Database"}, "ground_state": {"method": "r²SCAN", "program": "our DFT code", "energy_above_hull_meV_per_atom": 0, "magnetic_order": "none"}, "notes_on_the_results": {"notes": ["VASP then ran HSE06 on four of the defect's structures and on the perfect cell, with the atoms held. Those are the states that were stable in r²SCAN or might become so, and the hybrid hasn't tested any other charge. The valence-band top is the perfect cell's highest level, moved by r²SCAN's step from its k-point to the true top, and the gap of 6.2 eV is HSE06's by our DFT code.", "As the Fermi level rises through the gap, the defect's charge goes from +1 to 0, then −2. (+1/0) lies 0.63 eV above the valence-band top and 5.58 eV below the conduction-band bottom. (0/−2) lies 3.22 eV above the valence-band top and 3.00 eV below the conduction-band bottom. It takes more than one electron at once (negative U), and there the charge −1 lies 0.27 eV higher.", "Counting from the valence-band top, the study from r²SCAN's energies, in the same gap, has (+1/0) at 0.89 eV; (0/−2) at 3.14 eV.", "At a charge of −2, it has 1 C at 1.37 Å, and 2 O atoms have moved 0.7 to 0.8 Å away from it. At a charge of 0, it has 1 O at 1.44 Å. At a charge of +1, with one unpaired electron and 58% of the atoms' spin on one O, it has 1 O at 1.38 Å.", "At a charge of +1, HSE06 leaves a force of 1.5 eV/Å, net of any in the perfect cell, on an atom, so that state might gain up to some tenths of an eV by relaxing.", "In the study in r²SCAN, the last hole at a charge of +1 is bound hardly more deeply, if at all, than one that traps itself in the perfect crystal, which gains 0.82 eV with its self-interaction avoided. So it may belong or pass to the host, and that charge may not be stable. HSE06 often makes so wide a gap too narrow, by a few tenths of an eV or, in the widest, by over 2 eV, so levels may lie further from one edge or both than is given, and one just inside the true gap may be missed."], "on_the_method": {"known_error": "This sort of defect wasn't checked systematically, but donors' levels deeper than 0.1 eV were 0.3 eV from measured ones on average, and anion vacancies' 0.5 eV."}}, "run_times": {"this_property": ["Our DFT code, r²SCAN single point (20 atoms, 54 k-points): 15 s on 4 vCPUs (Intel Xeon).", "Our DFT code, HSE06 single point with band energies (20 atoms, 24 k-points, bands at 1 k-point): 47 s on 16 vCPUs (Intel Xeon).", "Our DFT code, r²SCAN single point with band energies (20 atoms, 90 k-points, bands at 4 k-points): 27 s on 4 vCPUs (Intel Xeon).", "Our DFT code, r²SCAN DFPT Γ-point phonons, permittivity and Born charges with their ground state (20 atoms, 54 k-points, further k-points of its own for the field's response): 48 s on 16 vCPUs (Intel Xeon).", "pydefect, finite-size charge corrections, 17 runs: 2 to 3 s each on 4 vCPUs, summing to 43 s.", "Its runs, timed or not, include those on the perfect crystal, and the semilocal search for the defect's structures."]}}